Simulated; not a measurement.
{"title": "First ligand exchange, on α-cristobalite SiO₂(101) with 4.9 single silanols per nm²: SiMe₂Cl₂ binds at O–H and loses Cl as HCl", "sort": "first ligand exchange", "process": "Steps of this sort occur in a precursor's half-cycle of atomic layer deposition. These molecules and this surface are one of many combinations that were calculated for comparison, and need not be a working process.", "equation": "O–H* + SiMe₂Cl₂ → O–SiMe₂Cl* + HCl", "notation": "A star marks what is bound to the surface. Me is methyl.", "surface": "α-cristobalite SiO₂(101) with 4.9 single silanols per nm²", "molecules": ["SiMe₂Cl₂, dichlorodimethylsilane", "HCl, hydrogen chloride"], "series": [{"series": "on several surfaces: SiMe₂Cl₂ binds at X–H and loses Cl as HCl", "what_changes": "the surface", "here": "α-cristobalite SiO₂(101) with 4.9 single silanols per nm²"}, {"series": "on α-cristobalite SiO₂(101) with 4.9 single silanols per nm²: SiMe₂L₂ binds at O–H and loses L as HL", "what_changes": "the ligand L", "here": "Cl"}, {"series": "on α-cristobalite SiO₂(101) with 4.9 single silanols per nm²: a precursor of Si binds at O–H and loses Cl as HCl", "what_changes": "the rest of the precursor", "here": "SiMe₂Cl₂"}, {"series": "on α-cristobalite SiO₂(101) with 4.9 single silanols per nm²: SiMe₂Cl₂ binds at O–H and loses L as HL", "what_changes": "which ligand L reacts", "here": "Cl"}], "method": {"slab": "The slab was cut from the bulk crystal, with two sheets of tetrahedra. Its lowest layers are held at the bulk's places, and their cut bonds are capped with H. Its top was annealed with the learned potential PET-MAD-S 1.6, and r²SCAN+rVV10 then chose among several forms. The cell has r²SCAN+rVV10's own lattice constants. For this record DFT relaxed all but the 40 held atoms of the slab's 112 (Si₃₂H₁₆O₆₄), in a periodic cell of 12.86 by 12.86 Å at 99° (1.63 nm²) that is 27.5 Å high. Any DFT that went into making the slab beforehand, as for its lattice constants, was done in our DFT code, another plane-wave PAW code.", "dft": "Plane-wave PAW DFT in VASP 6.6.1, with a cutoff of 500 eV, the Γ point alone, Gaussian smearing of 0.01 eV and a dipole correction. Each gas is one molecule in a box, at the same cutoff. The PAW datasets are VASP's C_GW_new, Cl_h, H_GW, O_GW_new and Si, whose projectors are applied in real space on slabs. Structures were converged on r²SCAN+rVV10's own forces, to 0.03 eV/Å unless a doubt says otherwise, by our optimiser, in which a learned potential only chooses the next point. Each energy is then a single point from a fresh start, with its total moment held at a whole number. Where a closed shell on a slab had orbitals that polarise easily, or a narrow gap, a start with opposed moments was tried too, and a triplet if that won, if the gap was narrow or, in r²SCAN+rVV10, if one atom had filled and empty levels close together. A molecule with a small gap was tried at other total moments. Other methods began from r²SCAN+rVV10's moments, and on a slab kept an open shell's total. The lowest state is given, and that search can miss a lower one. The values in HSE06-D3(BJ), rev-vdW-DF2 and RPBE are such single points on r²SCAN+rVV10's structures, and not those methods' own minima or saddles. RPBE has no dispersion term, so can put a state that dispersion binds, as it does a large adsorbed molecule, far too high. Short launches in RPBE start each run, seed its spins, and print the charges of r²SCAN+rVV10's orbitals, which they then hold still. Their energies and forces, of which VASP can warn, aren't used.", "search": "Paths were searched with the potential PET-MAD (PET-MAD-S 1.6, learned from r²SCAN without spin), with D3(BJ) added. From 8 choices of reacting atoms it relaxed 224 poses with the bonds half made, tried to climb from 36 of them to saddles, and drove the bonds from 20 other starts, and found 35 paths, repeats included. The choices were of these sorts: at an OH bonded to one Si, with that group's own hydrogen; at an OH bonded to one Si, whose proton is passed on by an OH bonded to one Si. A second learned potential made 186 further searches for saddles and relaxed 200 poses of the adsorbed gas. The path that is given began as the second potential's proposal. 9 of the lowest paths were then tried in DFT. The record gives one that runs downhill from the gas if there is one, and otherwise the lowest, preferring those without side reactions. Each saddle has a negative curvature in DFT, and was followed down on both sides. A lower path, or another reaction altogether, may exist. Any barrier between the gas and the path's start wasn't searched for in DFT.", "clusters": "A value “on a cluster” is the slab's in HSE06-D3(BJ), plus the named method's less HSE06-D3(BJ)'s on C2H10Cl2OSi2, which is cut from each structure around the reacting atoms, with H on its 3 cut bonds. A gas is its own cluster. Those runs are PySCF's, all-electron and scalar-relativistic (X2C), with density fitting and no counterpoise correction. The functionals are in x2c-TZVPPall with added diffuse functions, and the VV10 and rVV10 terms are evaluated on densities that were converged without them. CCSD(T) is on restricted Hartree–Fock orbitals in x2c-TZVPPall, with a frozen core, and without the empty natural orbitals that MP2 and HSE06 hardly fill. MP2 adds those orbitals and the step to x2c-QZVPPall with diffuse functions, without extrapolating. Whatever the cluster leaves out, such as most of a molecule's binding by dispersion, stays the hybrid's. As a test of the cut, the change from r²SCAN+rVV10 to HSE06-D3(BJ) in the barrier differs by 0.00 eV between cluster and slab, or 0% of that value. In six other cases, ωB97M-V's values on a cluster lay a mean 0.07 eV (6%) from its values on the whole slab in our DFT code, mostly binding more, and 0.19 eV (25%) for one adsorption.", "zero_point_terms": "They are harmonic, from the vibrations of 14 atoms at and around the reacting bonds, with all the others held. Each is for r²SCAN+rVV10's own states, and needn't suit a method whose value is between others. DFT's are from central differences of 0.03 Å, which soften the turning of an X–H, so that a free H₂'s or HF's reads up to about 200i cm⁻¹. "}, "known_errors": ["This sort of step missed our check against measurements. Against 4 measured apparent activation energies, of silanes with silica's OH and of water with Al–CH₃, with zero-point terms added, r²SCAN+rVV10 was off by 0.27 eV on average (31% of their mean size), and too low in 2. On the same structures the error was 0.26 eV (30%) in HSE06-D3(BJ), 0.28 eV (33%) in rev-vdW-DF2, 0.48 eV (56%) in RPBE. Of 5 differences over 0.3 eV between those cases, r²SCAN+rVV10 had the right sign in 3, and was off by 0.45 eV (55%) on average. One reference was measured in supercritical CO₂, and one is our slope through two measured rates. No barrier of a metal precursor, or on a nitride, was checked. As a rough test of energies, one molecule's ligand exchanges in r²SCAN+rVV10 released this share of a whole cycle's measured heat, which includes the film's condensation: 72% for Al₂O₃. These checks, and any counts of repeated searches, are from calculations in our DFT code, another code. On our DFT code's structures for 81 cases, VASP's barriers and energies differed from that code's by a mean 0.016 eV in r²SCAN+rVV10 (1.4% of their mean size), by 0.009 eV or less in HSE06-D3(BJ) and RPBE (under 1%), and by 0.031 eV in rev-vdW-DF2 (3%). In the 38 quickest of 64 cases that were repeated whole, r²SCAN+rVV10's values differed by a median 0.013 eV (1%). But three of those searches ended with another path or site, and had values up to fourfold, or 1.5 eV, apart.", "In 97 random steps of this kind, searched with one potential, a second search with twice the tries found a path more than 0.1 eV lower, or one with no barrier, in 16, where barriers averaged 0.9 eV. Three slower ones hadn't ended, and neither search can find a mechanism that wasn't among its routes.", "In our DFT code, a finer k-mesh moved barriers and reaction energies by under 0.01 eV on average (under 1%), and by 0.17 eV at most.", "Energies are electronic ones, extrapolated to no smearing, with no zero-point, thermal or entropy terms and no spin–orbit coupling. They hold for this slab and coverage, and the slab's size wasn't varied for this case."], "reacting_bonds": {"site_and_mechanism": "at an OH bonded to one Si, with that group's own hydrogen", "bonds_to_form": ["H109–Cl122", "Si113–O105"], "bonds_to_break": ["O105–H109", "Si113–Cl122"]}, "outcome": "One saddle was found on the path.", "values": [{"quantity": "barrier", "definition": "The energy of the saddle less that of the adsorbed complex. The path itself starts 0.19 eV above the latter, and no barrier between those two was calculated.", "eV": {"r²SCAN+rVV10": 0.89, "CCSD(T) on a cluster": 0.98, "HSE06-D3(BJ)": 0.96, "rev-vdW-DF2": 0.87, "RPBE": 1.12, "ωB97M-V on a cluster": 0.91}, "agreement": "The slab's 3 methods with dispersion span 0.09 eV, or 10% of r²SCAN+rVV10's value.", "zero_point_term_to_add_eV": {"r²SCAN+rVV10": 0.0}}, {"quantity": "saddle's energy from the gas", "definition": "The energy of the saddle less that of the reactants apart. It's negative where the saddle lies below the gas's level.", "eV": {"r²SCAN+rVV10": 0.36, "CCSD(T) on a cluster": 0.37, "HSE06-D3(BJ)": 0.32, "rev-vdW-DF2": 0.38, "RPBE": 1.26, "ωB97M-V on a cluster": 0.29}, "agreement": "The slab's 3 methods with dispersion agree on the sign, and span 0.06 eV, or 17% of r²SCAN+rVV10's value. RPBE, without dispersion, has the same sign as r²SCAN+rVV10.", "zero_point_term_to_add_eV": {"r²SCAN+rVV10": 0.03}}, {"quantity": "reverse barrier", "definition": "The energy of the saddle less that of the path's end.", "eV": {"r²SCAN+rVV10": 0.95, "CCSD(T) on a cluster": 1.1, "HSE06-D3(BJ)": 0.99, "rev-vdW-DF2": 0.89, "RPBE": 0.98, "ωB97M-V on a cluster": 0.99}, "agreement": "The slab's 3 methods with dispersion span 0.10 eV, or 11% of r²SCAN+rVV10's value.", "zero_point_term_to_add_eV": {"r²SCAN+rVV10": 0.08}}, {"quantity": "largest rise", "definition": "Each method's own largest rise from one state to a later one, between the reactants and the products, among the states that it calculated. In r²SCAN+rVV10 it's from the adsorbed complex to the saddle.", "eV": {"r²SCAN+rVV10": 0.89, "CCSD(T) on a cluster": 0.98, "HSE06-D3(BJ)": 0.96, "rev-vdW-DF2": 0.87, "RPBE": 1.26, "ωB97M-V on a cluster": 0.91}, "agreement": "The slab's 3 methods with dispersion span 0.09 eV, or 10% of r²SCAN+rVV10's value.", "zero_point_term_to_add_eV": {"r²SCAN+rVV10": 0.0}}, {"quantity": "adsorption energy", "definition": "The energy of the adsorbed complex less that of the reactants apart. It's negative where the gas binds, before it reacts. Places near the reacting sites were searched, and DFT also began from the lowest pose of a separate search over the whole face.", "eV": {"r²SCAN+rVV10": -0.54, "CCSD(T) on a cluster": -0.61, "HSE06-D3(BJ)": -0.64, "rev-vdW-DF2": -0.5, "RPBE": 0.14, "ωB97M-V on a cluster": -0.63}, "agreement": "The slab's 3 methods with dispersion agree on the sign, and span 0.14 eV, or 26% of r²SCAN+rVV10's value. RPBE, without dispersion, has the opposite sign to r²SCAN+rVV10.", "zero_point_term_to_add_eV": {"r²SCAN+rVV10": 0.03}}, {"quantity": "reaction energy", "definition": "The energy of the products apart less that of the reactants apart. It's negative where the step releases energy. The surface after was relaxed from this path's end, and may not be in its lowest form.", "eV": {"r²SCAN+rVV10": -0.35, "CCSD(T) on a cluster": -0.54, "HSE06-D3(BJ)": -0.43, "rev-vdW-DF2": -0.29, "RPBE": -0.01, "ωB97M-V on a cluster": -0.49}, "agreement": "The slab's 3 methods with dispersion agree on the sign, and span 0.14 eV, or 40% of r²SCAN+rVV10's value.", "zero_point_term_to_add_eV": {"r²SCAN+rVV10": -0.1}}, {"quantity": "reaction energy to the lowest product found", "definition": "The same equation's energy, to the lowest product of a separate search over sites and conformers, which a learned potential proposed and DFT relaxed. No path to that product was calculated. This case's series take this value. Its route or site, before it relaxed: at an OH bonded to one Si, with that group's own hydrogen. In it O98 is bonded to Si74 and Si113; Si113 is bonded to O98, C118, C114 and Cl122.", "eV": {"r²SCAN+rVV10": -0.5, "HSE06-D3(BJ)": -0.6, "rev-vdW-DF2": -0.46, "RPBE": -0.03}, "agreement": "The slab's 3 methods with dispersion agree on the sign, and span 0.14 eV, or 28% of r²SCAN+rVV10's value."}, {"quantity": "reaction energy before anything leaves", "definition": "The energy of the path's end less that of the reactants apart.", "eV": {"r²SCAN+rVV10": -0.59, "CCSD(T) on a cluster": -0.73, "HSE06-D3(BJ)": -0.67, "rev-vdW-DF2": -0.51, "RPBE": 0.28, "ωB97M-V on a cluster": -0.7}, "agreement": "The slab's 3 methods with dispersion agree on the sign, and span 0.16 eV, or 27% of r²SCAN+rVV10's value. RPBE, without dispersion, has the opposite sign to r²SCAN+rVV10.", "zero_point_term_to_add_eV": {"r²SCAN+rVV10": -0.05}}, {"quantity": "desorption energy of what leaves", "definition": "The energy of the products apart less that of the path's end. It includes the surface's relaxation afterwards, and no barrier to it was searched for.", "eV": {"r²SCAN+rVV10": 0.24, "CCSD(T) on a cluster": 0.19, "HSE06-D3(BJ)": 0.24, "rev-vdW-DF2": 0.22, "RPBE": -0.29, "ωB97M-V on a cluster": 0.21}, "agreement": "The slab's 3 methods with dispersion agree on the sign, and span 0.02 eV, or 8% of r²SCAN+rVV10's value. RPBE, without dispersion, has the opposite sign to r²SCAN+rVV10.", "zero_point_term_to_add_eV": {"r²SCAN+rVV10": -0.05}}], "rate_constants": {"about": "log₁₀ of rates in s⁻¹ over one saddle at one site, by harmonic transition-state theory. Each takes its method's energies, and r²SCAN+rVV10's quantum vibrations of the atoms that the zero-point terms cover, with those under 50 cm⁻¹ raised to that. The spread is that of the methods with dispersion. It isn't the whole error, since tunnelling, other paths, anharmonic motion and the other atoms' entropy are left out. None is given where a barrier is too low for the theory, or from a molecule that the method binds by under 3kT. They haven't been checked against measurements, and aren't rates of growth or etching.", "tables": [{"of": "From the gas over the saddle. It's for a free site and an ideal gas at 1 Torr, and holds while adsorbed molecules mostly desorb again. None is given where they would mostly fill the site.", "rates": [{"celsius": 100, "log10_per_second": {"r²SCAN+rVV10": -5.6, "CCSD(T) on a cluster": -5.8, "HSE06-D3(BJ)": -5.1, "rev-vdW-DF2": -5.9, "RPBE": -17.8, "ωB97M-V on a cluster": -4.7}, "spread_in_decades": 1.2}, {"celsius": 200, "log10_per_second": {"r²SCAN+rVV10": -4.4, "CCSD(T) on a cluster": -4.5, "HSE06-D3(BJ)": -4.0, "rev-vdW-DF2": -4.6, "RPBE": -14.0, "ωB97M-V on a cluster": -3.6}, "spread_in_decades": 1.0}, {"celsius": 300, "log10_per_second": {"r²SCAN+rVV10": -3.6, "CCSD(T) on a cluster": -3.7, "HSE06-D3(BJ)": -3.2, "rev-vdW-DF2": -3.7, "RPBE": -11.5, "ωB97M-V on a cluster": -2.9}, "spread_in_decades": 0.8}, {"celsius": 400, "log10_per_second": {"r²SCAN+rVV10": -3.0, "CCSD(T) on a cluster": -3.0, "HSE06-D3(BJ)": -2.7, "rev-vdW-DF2": -3.1, "RPBE": -9.7, "ωB97M-V on a cluster": -2.4}, "spread_in_decades": 0.7}]}, {"of": "From the adsorbed complex over the saddle. The molecule can desorb instead, so this doesn't rank gases by how readily they react.", "rates": [{"celsius": 100, "log10_per_second": {"r²SCAN+rVV10": 0.2, "CCSD(T) on a cluster": -1.0, "HSE06-D3(BJ)": -0.7, "rev-vdW-DF2": 0.5, "RPBE": null, "ωB97M-V on a cluster": -0.1}, "spread_in_decades": 1.5}, {"celsius": 200, "log10_per_second": {"r²SCAN+rVV10": 2.7, "CCSD(T) on a cluster": 1.8, "HSE06-D3(BJ)": 2.0, "rev-vdW-DF2": 3.0, "RPBE": null, "ωB97M-V on a cluster": 2.5}, "spread_in_decades": 1.2}, {"celsius": 300, "log10_per_second": {"r²SCAN+rVV10": 4.4, "CCSD(T) on a cluster": 3.6, "HSE06-D3(BJ)": 3.8, "rev-vdW-DF2": 4.6, "RPBE": null, "ωB97M-V on a cluster": 4.2}, "spread_in_decades": 1.0}, {"celsius": 400, "log10_per_second": {"r²SCAN+rVV10": 5.6, "CCSD(T) on a cluster": 4.9, "HSE06-D3(BJ)": 5.1, "rev-vdW-DF2": 5.7, "RPBE": null, "ωB97M-V on a cluster": 5.4}, "spread_in_decades": 0.8}]}, {"of": "Backwards from the path's end over the saddle. The molecule can desorb instead, so this doesn't rank gases by how readily they react.", "rates": [{"celsius": 100, "log10_per_second": {"r²SCAN+rVV10": -1.6, "CCSD(T) on a cluster": -3.7, "HSE06-D3(BJ)": -2.3, "rev-vdW-DF2": -0.9, "RPBE": null, "ωB97M-V on a cluster": -2.2}, "spread_in_decades": 2.8}, {"celsius": 200, "log10_per_second": {"r²SCAN+rVV10": 1.3, "CCSD(T) on a cluster": -0.3, "HSE06-D3(BJ)": 0.8, "rev-vdW-DF2": 1.9, "RPBE": null, "ωB97M-V on a cluster": 0.8}, "spread_in_decades": 2.2}, {"celsius": 300, "log10_per_second": {"r²SCAN+rVV10": 3.2, "CCSD(T) on a cluster": null, "HSE06-D3(BJ)": 2.8, "rev-vdW-DF2": 3.7, "RPBE": null, "ωB97M-V on a cluster": 2.8}}, {"celsius": 400, "log10_per_second": {"r²SCAN+rVV10": 4.5, "CCSD(T) on a cluster": null, "HSE06-D3(BJ)": 4.2, "rev-vdW-DF2": null, "RPBE": null, "ωB97M-V on a cluster": null}}]}]}, "notes": ["HSE06-D3(BJ)'s exact exchange is on VASP's coarser grid (PRECFOCK = Fast). "], "states": {"about": "All of these are r²SCAN+rVV10's, unless a key names another method. An atom's number is its place in the cell, and a bonded neighbour is any atom within about 1.3 times the sum of the covalent radii, which at a saddle can be a mere contact. Energies count from the surface before the step, with any arriving gas far away. An imaginary wavenumber is from DFT's curvature along a direction that the optimiser's model gave, so its size is roughly a lower limit. Stiff vibrations are the harmonic ones above 1300 cm⁻¹, of the atoms around the reacting bonds alone. A slab's gap and edges are those of the whole thin slab at its k-points, surface states and underside included, so they aren't the material's own. Where a molecule has no bound empty level, its LUMO is a state of its box. The dipole is the whole cell's, and is positive where its positive end is on top. Bader's charges are from VASP's smooth valence density, in basins that critic2 found, and in tests lay up to 0.23 e from those of our DFT code (about 6% of Si's, and 10% of H's). ", "in_order": [{"state": "the surface before the step", "is": "a minimum", "lengths_Å": {"O105–H109": 0.96}, "stiff_vibrations_per_cm": [3773], "bonded_neighbours_Å": {"O105": "H109 0.96, Si81 1.63", "H109": "O105 0.96"}, "bader_charges_e": {"O105": -1.49, "H109": 0.69}, "gap_eV": {"r²SCAN+rVV10": 6.71, "HSE06-D3(BJ)": 7.75}, "band_edges_from_the_vacuum_eV": {"r²SCAN+rVV10": {"highest_filled": -8.31, "lowest_empty": -1.6}, "HSE06-D3(BJ)": {"highest_filled": -9.2, "lowest_empty": -1.44}}, "dipole_e_Å": -0.1}, {"state": "the arriving gas", "is": "a molecule of SiC₂H₆Cl₂", "lengths_Å": {"Si113–Cl122": 2.06}, "bonded_neighbours_Å": {"Si113": "C114 1.85, C118 1.85, Cl123 2.06, Cl122 2.06", "Cl122": "Si113 2.06"}, "bader_charges_e": {"Si113": 2.84, "Cl122": -0.77}, "homo_lumo_gap_eV": {"r²SCAN+rVV10": 7.32, "HSE06-D3(BJ)": 7.61}}, {"state": "the adsorbed complex", "is": "a minimum off the path, the lowest that was found with the gas whole, which may lie at another site", "energy_eV": -0.54, "lengths_Å": {"Si113–Cl122": 2.05, "Cl123–H103": 2.31, "Cl123–H104": 2.43}, "bonded_neighbours_Å": {"H103": "O99 0.97", "H104": "O100 0.97", "Si113": "C118 1.84, C114 1.84, Cl122 2.05, Cl123 2.11", "Cl122": "Si113 2.05", "Cl123": "Si113 2.11"}, "bader_charges_e": {"H103": 0.66, "H104": 0.65, "Si113": 2.8, "Cl122": -0.76, "Cl123": -0.75, "sum over the atoms from the gas": 0.04}, "gap_eV": {"r²SCAN+rVV10": 6.42, "HSE06-D3(BJ)": 7.18}, "dipole_e_Å": -0.07}, {"state": "the path's start", "is": "a minimum", "energy_eV": -0.35, "lengths_Å": {"H109–Cl122": 3.03, "Si113–O105": 3.56, "O105–H109": 0.97, "Si113–Cl122": 2.09}}, {"state": "the saddle", "is": "a saddle", "energy_eV": 0.36, "lengths_Å": {"H109–Cl122": 2.42, "Si113–O105": 2.05, "O105–H109": 0.98, "Si113–Cl122": 2.25}, "angles_deg": {"O105–H109–Cl122": 99, "Si113–Cl122–H109": 66, "H109–O105–Si113": 109, "Cl122–Si113–O105": 79}, "bonded_neighbours_Å": {"O105": "H109 0.98, Si81 1.69, Si113 2.05", "H109": "O105 0.98", "Si113": "C114 1.85, C118 1.88, O105 2.05, Cl123 2.16, Cl122 2.25", "Cl122": "Si113 2.25"}, "bader_charges_e": {"O105": -1.54, "H109": 0.71, "Si113": 2.78, "Cl122": -0.74}, "gap_eV": {"r²SCAN+rVV10": 5.78, "HSE06-D3(BJ)": 6.55}, "dipole_e_Å": 0.08}, {"state": "the path's end", "is": "a minimum", "energy_eV": -0.59, "lengths_Å": {"H109–Cl122": 1.32, "Si113–O105": 1.68, "O105–H109": 1.76, "Si113–Cl122": 3.88}, "bonded_neighbours_Å": {"O105": "Si81 1.65, Si113 1.68", "H109": "Cl122 1.32", "Si113": "O105 1.68, C114 1.84, C118 1.85, Cl123 2.07", "Cl122": "H109 1.32"}, "bader_charges_e": {"O105": -1.61, "H109": 0.42, "Si113": 2.9, "Cl122": -0.41}, "gap_eV": {"r²SCAN+rVV10": 6.51, "HSE06-D3(BJ)": 7.25}, "dipole_e_Å": 0.31}, {"state": "the surface after the step", "is": "a minimum", "lengths_Å": {"Si113–O105": 1.64}, "bonded_neighbours_Å": {"O105": "Si81 1.62, Si113 1.64", "Si113": "O105 1.64, C114 1.84, C118 1.84, Cl123 2.08"}, "bader_charges_e": {"O105": -1.64, "Si113": 2.92}, "gap_eV": {"r²SCAN+rVV10": 6.4, "HSE06-D3(BJ)": 7.15}, "band_edges_from_the_vacuum_eV": {"r²SCAN+rVV10": {"highest_filled": -7.64, "lowest_empty": -1.24}, "HSE06-D3(BJ)": {"highest_filled": -8.29, "lowest_empty": -1.14}}, "dipole_e_Å": 0.24}, {"state": "the leaving gas", "is": "a molecule of HCl", "lengths_Å": {"H109–Cl122": 1.28}, "stiff_vibrations_per_cm": [2971], "bonded_neighbours_Å": {"H109": "Cl122 1.28", "Cl122": "H109 1.28"}, "bader_charges_e": {"H109": 0.29, "Cl122": -0.29}, "homo_lumo_gap_eV": {"r²SCAN+rVV10": 7.8, "HSE06-D3(BJ)": 8.31}}]}, "structures": {"about": "Positions in Å of the reacting groups and the atoms that hold them, with the vacuum along +z. The slab is periodic in its plane, so two bonded atoms may be printed a cell apart. The minima and saddles are r²SCAN+rVV10's.", "the path's start": "Si81 5.09 12.21 12.77; O105 4.93 11.46 14.21; H109 4.95 10.50 14.17; Si113 3.42 11.14 17.41; C114 5.26 11.20 17.50; H115 5.58 11.98 18.20; H116 5.65 10.24 17.86; H117 5.69 11.41 16.52; C118 2.59 10.86 19.03; H119 2.94 9.93 19.48; H120 1.51 10.80 18.91; H121 2.81 11.68 19.72; Cl122 2.84 9.59 16.15; Cl123 2.69 12.88 16.60", "the saddle": "Si81 5.09 12.22 12.74; O105 4.84 11.41 14.20; H109 4.87 10.44 14.10; Si113 4.21 11.88 16.09; C114 5.85 11.62 16.90; H115 6.12 12.52 17.45; H116 5.78 10.79 17.61; H117 6.64 11.40 16.18; C118 2.83 12.30 17.30; H119 2.73 11.51 18.05; H120 1.87 12.38 16.78; H121 3.04 13.25 17.78; Cl122 3.37 9.80 15.88; Cl123 4.24 13.88 15.26", "the path's end": "Si81 5.12 12.30 12.81; O105 4.97 11.85 14.39; H109 3.96 10.53 14.98; Si113 5.40 12.81 15.70; C114 7.23 12.97 15.86; H115 7.49 13.50 16.77; H116 7.68 11.97 15.91; H117 7.68 13.49 15.01; C118 4.62 12.14 17.23; H119 4.99 11.14 17.48; H120 3.53 12.10 17.17; H121 4.88 12.81 18.06; Cl122 3.29 9.55 15.56; Cl123 4.56 14.67 15.34"}, "run_times": ["search for the step's paths with the learned potential PET-MAD and D3(BJ) (123 atoms): 5,874 s on 16 vCPUs (AMD EPYC).", "first guesses at the step's saddles with the learned potential PET-MAD and D3(BJ) (123 atoms): 451 s on 16 vCPUs (AMD EPYC).", "searches for saddles and their ends with a learned potential, and not DFT, 3 runs (123 atoms): 66 to 327 s each on one shared H100.", "relaxations with a learned potential, and not DFT, 2 runs (121 to 123 atoms): 35 to 42 s each on one shared H100.", "checks of the proposed structures with the learned potential PET-MAD and D3(BJ), 2 runs (123 atoms): 46 to 305 s each on 8 vCPUs (AMD EPYC, Intel Xeon).", "search for the lowest product with the learned potential PET-MAD and D3(BJ) (123 atoms): 840 s on 16 vCPUs (AMD EPYC).", "single points of a molecule or a capped cluster in HSE06-D3(BJ), ωB97M-V, r²SCAN+rVV10, in a triple-zeta basis, in PySCF, 7 runs (2 to 17 atoms): 8 to 128 s each on 8 vCPUs (AMD EPYC).", "CCSD(T) of a molecule or a capped cluster in a triple-zeta basis, with MP2 in a quadruple-zeta one, in PySCF, 4 runs (2 to 15 atoms): 8 to 212 s each on 8 vCPUs (AMD EPYC).", "CCSD(T) of a molecule or a capped cluster in a triple-zeta basis, with MP2 in a quadruple-zeta one, in PySCF, 3 runs (17 atoms): 231 to 258 s each on 16 vCPUs (Intel Xeon)."]}